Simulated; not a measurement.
{"formula": "Y2Pt3Sn5", "space_group": "Ibam", "property": "plasma frequency and Fermi velocity", "method": {"name": "r²SCAN", "program": "The DFT code and BoltzTraP2 26.3.1", "known_error": "In our tests on 28 metals, its plasma frequencies missed the measured ones by 13% in the median and were mostly too high, most of all in the magnets Fe and FeSn, at 1.7 and 2.6 times the measured."}, "notes": ["BoltzTraP2 interpolated the bands from 4508 irreducible k-points. The sums over the Fermi surface are at 300 K, without spin–orbit coupling. The plasma frequency is Drude's, unscreened. All electrons are taken to have one mean free path λ, which isn't calculated. Correlations that make electrons heavier are left out.", "The remaining notes are on the crystal's structure and ground state.", "r²SCAN puts grey tin, the reference for Sn, about 0.1 eV per atom too far below white tin, the metal (against the real difference in Mehl et al., arXiv:2010.07168). So a metal's formation energy can be about 0.1 eV too high for each Sn atom, as our fit to measured intermetallics also finds, with a wide scatter. That changes its energy above the hull only where elemental Sn is a competing phase."], "values": {"plasma_frequency_eV": 2.87, "rms_fermi_velocity_1e5_m_per_s": 4.72, "resistivity_times_mean_free_path_1e-16_ohm_m2": 30.1, "lowest_plasma_frequency_eV": 2.38, "highest_plasma_frequency_eV": 3.33, "resistivity_times_mean_free_path_along_best_axis_1e-16_ohm_m2": 23.4, "resistivity_times_mean_free_path_along_worst_axis_1e-16_ohm_m2": 40.9}, "structure": {"cell": {"a": 11.009, "b": 12.359, "c": 6.692}, "sites": [["Y", "8j", 0.2194, 0.3513, 0], ["Pt", "4a", 0, 0, 0.25], ["Pt", "8j", 0.1116, 0.6425, 0], ["Sn", "4b", 0.5, 0, 0.25], ["Sn", "8g", 0, 0.2241, 0.25], ["Sn", "8j", 0.1648, 0.0848, 0]], "relaxed_in": "r²SCAN", "starting_structure": "a guess, made by putting other elements into a known structure and scaling its cell"}, "ground_state": {"method": "r²SCAN", "program": "dft", "energy_above_hull_meV_per_atom": 140, "magnetic_order": "none"}, "notes_on_the_results": {"notes": ["The plasma frequency is 3.33 eV along b, 2.83 along c and 2.38 along a, with a root mean square of 2.87. On their own k-mesh, these sums have 0.32 states per eV and atom at the Fermi level.", "The resistivity times λ is 23.4 × 10⁻¹⁶ Ω m² along b, 30.8 along c and 40.9 along a, with a harmonic mean of 30.1."]}, "run_times": {"this_property": ["r²SCAN single point with band energies, 16 runs (20 atoms, 96 k-points): from 30 s (bands at 38 k-points) to 4.7 min (bands at 902 k-points) on 16 vCPUs, summing to 37 min.", "BoltzTraP2, band interpolation and Boltzmann transport, 5 runs (20 atoms, 5 bands): from 3 s (38 irreducible k-points) to 16 s (1,362 irreducible k-points) on 4 vCPUs (Intel Xeon), summing to 33 s.", "BoltzTraP2, band interpolation and Boltzmann transport (20 atoms, 5 bands, 4,508 irreducible k-points): 55 s on 32 vCPUs (AMD EPYC).", "Together these used 10 vCPU-hours."]}}